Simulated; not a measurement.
{"formula": "Pt2AuSi4", "space_group": "R-3m", "property": "relaxed structure and formation energy", "method": {"name": "r²SCAN", "program": "dft", "known_error": "On alloys and other crystals with few anions or none in our tests, it missed measured formation enthalpies by 0.05 eV per atom and volumes by 1.5% on average. Its competing phases and elements may have used any of our builds. Put on one zero, their energies agreed within 0.13 meV per atom in nine of ten, but about one magnetic run in fifty ended in another state."}, "notes": ["A learned potential took the relaxation's first steps, and DFT finished it. No distortion of lower symmetry was looked for, except any that an order of spins or orbitals brings, so the crystal may be unstable against one.", "The values with spin–orbit coupling rest on a further run, with no atom moved. All the others leave it out.", "The hull is built from a list of measured and predicted phases of these elements, in the same method. Most of those were relaxed by a learned potential and then loosely by DFT, which in a few left the potential's cell as it was.", "In our tests the cohesive energies of 22 transition metals missed by 0.4 eV per atom on average, and a compound carries its elements' errors in proportion.", "The states at the Fermi level are averaged over about 0.1 eV.", "A label such as Si1 counts that element's sites, in the structure's order.", "The formation energy is relative to fcc Pt, fcc Au and diamond Si.", "Our list of phases has no other structure of this formula, so none was compared."], "caution": "Some of these results are doubtful; see the notes after them.", "values": {"formation_energy_eV_per_atom": -0.346, "energy_above_hull_meV_per_atom": 51, "cohesive_energy_eV_per_atom": 5.13, "band_gap_eV": 0.0, "states_at_fermi_level_per_eV_per_atom": 0.23, "unenhanced_sommerfeld_coefficient_mJ_per_K2_per_mol_of_atoms": 0.55, "density_g_per_cm3": 9.99, "volume_Å3_per_atom": 16.61, "magnetic_order": "none", "formation_energy_with_spin_orbit_eV_per_atom": -0.351, "band_gap_with_spin_orbit_eV": 0.0, "states_at_fermi_level_with_spin_orbit_per_eV_per_atom": 0.23, "dimensions_of_bonding": 3, "is_polar": false, "nearest_neighbours_Å": {"Pt–Si": 2.42, "Pt–Au": 2.68}, "neighbours": {"Pt": "7 Si (3 at 2.42, 1 at 2.43 and 3 at 2.55 Å) and 1 Au at 2.68 Å", "Au": "2 Pt at 2.68 Å and 6 Si at 2.75 Å", "Si1": "4 Pt (3 at 2.42 and 1 at 2.43 Å) and 3 Si at 2.79 Å", "Si2": "3 Pt at 2.55 Å and 3 Au at 2.75 Å"}, "shortest_distances_of_other_pairs_Å": {"Pt–Pt": 3.95, "Au–Au": 3.95}, "lowest_mixture_of_other_formulas": [{"formula": "PtSi", "space_group": "Pnma", "share_of_atoms": 0.571, "formation_energy_eV_per_atom": -0.69, "structure_is_from": "the Materials Project"}, {"formula": "Si", "share_of_atoms": 0.25}, {"formula": "Au4Si", "space_group": "I-42m", "share_of_atoms": 0.179, "formation_energy_eV_per_atom": -0.019, "structure_is_from": "OQMD"}], "energy_above_that_mixture_meV_per_atom": 51}, "structure": {"cell": {"a": 3.946, "c": 25.863}, "sites": [["Pt", "6c", 0, 0, 0.1038], ["Au", "3a", 0, 0, 0], ["Si", "6c", 0, 0, 0.1977], ["Si", "6c", 0, 0, 0.3929]], "relaxed_in": "r²SCAN", "before_relaxation": {"source": "a calculated one from the Alexandria database", "space_group": "R-3m", "cell": {"a": 3.976, "c": 26.078}, "sites": [["Pt", "6c", 0, 0, 0.1039], ["Au", "3a", 0, 0, 0], ["Si", "6c", 0, 0, 0.1981], ["Si", "6c", 0, 0, 0.3928]]}}, "notes_on_the_results": {"notes": ["In a separate calculation of its elastic constants at 0 K, a strain lowered the structure's energy, so it came out mechanically unstable. These values are for it undistorted.", "No lower state came from starting with parallel spins."]}, "run_times": {"relaxation_and_ground_state": ["The learned potential PET-MAD, first guess at the structure, which DFT may not use (7 atoms): 15 s on 4 vCPUs (AMD EPYC).", "r²SCAN single point, 5 runs (7 atoms): from 7 s (338 k-points, light settings) to 12 s (800 k-points) on 4 vCPUs (AMD EPYC), summing to 50 s.", "r²SCAN relaxation (7 atoms, 392 k-points, 6 steps): 15 s on 4 vCPUs (AMD EPYC).", "r²SCAN relaxation (7 atoms, 800 k-points, 6 steps): 10 s on 16 vCPUs (AMD EPYC).", "r²SCAN single point with band energies (7 atoms, 400 k-points, bands at 276 k-points): 8 s on 16 vCPUs (AMD EPYC).", "r²SCAN single point with density of states (7 atoms, 200 k-points, 1,600-point k-mesh for the density of states): 11 s on 4 vCPUs (AMD EPYC).", "r²SCAN+SOC single point with density of states (7 atoms, 200 k-points, 1,600-point k-mesh for the density of states): 14 s on 16 vCPUs (AMD EPYC).", "Together these used 15 vCPU-minutes."]}}